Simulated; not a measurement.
{"formula": "MgCoTeO6", "space_group": "P-31c", "property": "altermagnetism and spin splitting", "method": {"name": "r²SCAN+U (U = 2.3 eV on Co)", "program": "dft", "known_error": "Its classing of a given order agreed with a second analysis for all 137 antiferromagnets in our tests, so it is as sure as the calculated order and structure."}, "notes": ["These values belong to the calculated collinear order, which may well not be the real one, and another order would have others.", "The values leave out spin–orbit coupling.", "The remaining notes are on the crystal's structure and ground state.", "In our tests on oxides, the gap in r²SCAN with a U missed measured ones by 0.5 eV on average, and was about as often too wide as too narrow.", "r²SCAN+U can choose the wrong magnetic order, or give one to a crystal that really has none."], "structure": {"cell": {"a": 4.929, "c": 9.02}, "sites": [["Mg", "2b", 0, 0, 0], ["Co", "2c", "1/3", "2/3", 0.25], ["Te", "2d", "2/3", "1/3", 0.25], ["O", "12i", 0.0084, 0.3584, 0.1358]], "relaxed_in": "r²SCAN+U (U = 2.3 eV on Co)", "starting_structure": "a calculated one from the Alexandria database"}, "values": {"is_altermagnet": false, "largest_spin_moment_within_a_sphere_μB": 0.93}, "ground_state": {"method": "r²SCAN+U", "program": "dft", "energy_above_hull_meV_per_atom": 46, "magnetic_order": "antiferromagnetic"}, "notes_on_the_results": {"notes": ["In the calculated order, spins are opposed in 2/3 of the Co–Co pairs at 4.93 Å and in 1/3 at 5.33 Å. The real crystal's pattern can be another.", "It isn't an altermagnet, since a translation takes one spin's atoms to the other's, which makes the two spins' bands the same at every k-point. None of the orders that were searched is one."]}}